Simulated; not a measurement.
{"formula": "LuFeO3", "space_group": "Pnma", "property": "relaxed structure and ground state", "method": {"name": "r²SCAN", "program": "dft", "in_general": "The crystal is relaxed with density functional theory in a plane-wave PAW code, using r²SCAN, a meta-GGA functional, with spin. DFT starts from a learned potential's guess (PET-MAD or PET-OMat) where that lies near the starting structure, and from the starting structure too where the guess goes far. A few collinear magnetic orders are tried wherever a moment survives, and the relaxation keeps the starting symmetry unless such an order lowers it. All this is at 0 K, for perfectly ordered crystals, without zero-point energy, spin–orbit coupling, a Hubbard U or long-range dispersion forces."}, "values": {"volume_Å3_per_atom": 10.89, "density_g_per_cm3": 8.51, "formation_energy_eV_per_atom": -2.777, "cohesive_energy_eV_per_atom": 6.28, "band_gap_eV": 1.67, "least_direct_gap_eV": 1.67, "magnetic_order": "antiferromagnetic", "net_spin_moment_μB_per_formula_unit": 0.0, "largest_atomic_spin_moment_μB": 3.8}, "structure": {"cell": {"a": 5.552, "b": 7.56, "c": 5.187}, "sites": [["Lu", "4c", 0.0733, 0.25, 0.4777], ["Fe", "4a", 0, 0, 0], ["O", "4c", 0.4533, 0.25, 0.6236], ["O", "8d", 0.1929, 0.5627, 0.6895]], "relaxed_in": "r²SCAN", "starting_structure": "a measured one from the Crystallography Open Database", "before_relaxation": {"space_group": "Pnma", "cell": {"a": 5.547, "b": 7.565, "c": 5.213}, "sites": [["Lu", "4c", 0.0715, 0.25, 0.48], ["Fe", "4a", 0, 0, 0], ["O", "4c", 0.4539, 0.25, 0.6199], ["O", "8d", 0.1929, 0.5621, 0.6893]]}}, "measured": ["Measured at an unlisted temperature: a = 5.547 Å, b = 7.565 Å and c = 5.213 Å (Marezio et al., Acta Crystallographica B 26, 2008, 1970; COD 2107090). The relaxed volume is 0.5% smaller. In the measured cell, the relaxed fractional coordinates put every atom within 0.02 Å of its measured place."], "notes_on_the_results": {"notes": ["Relaxed LuFeO₃: space group Pnma, 20 atoms in the primitive cell, 10.89 Å³ per atom, 8.51 g/cm³", "Neighbours: Lu has 8 O at 2.17 to 2.69 Å [1 more O at 3.19 Å]. Fe has 6 O (2 at 1.99, 2 at 2.01 and 2 at 2.02 Å) [FeO₆ octahedron]. O1 has 2 Fe at 2.01 Å and 2 Lu at 2.17 and 2.24 Å. O2 has 2 Fe at 1.99 and 2.02 Å and 3 Lu (1 at 2.22, 1 at 2.43 and 1 at 2.69 Å). The shortest Lu–Fe distance is 3.03 Å, Lu–Lu 3.65 Å and Fe–Fe 3.78 Å.", "Formation energy: −2.777 eV per atom, from hcp Lu (space group P6_3/mmc, ferromagnetic in r²SCAN, unlike the real metal; the moments lower it by about 25 meV per atom), ferromagnetic bcc Fe (space group Im-3m) and O₂ molecules.", "Magnetism: antiferromagnetic, with no net moment. Spins are opposed in all of the Fe–Fe pairs at 3.78 Å and in all at 3.80 Å. The spins form alternating (110) layers, 2.2 Å apart. The pairs that O bridges at over 140° are Fe–O–Fe at 3.80 Å (142°), all opposed. The moments within atomic spheres, whose radii are about 0.4 of each atom's shortest bond and so grow with it, are Fe ±3.80 μB.", "This is the lowest state found from 18 collinear starts. On the structure relaxed from parallel spins, rougher runs with fewer k-points give the states these energies in meV per Fe, by the share of Fe–Fe pairs that are opposed: this order (all at 3.79 Å, all at 3.81 Å and none at 5.21 Å), −261; half at 3.79 Å, all at 3.81 Å and none at 5.21 Å, −229; none at 3.79 Å, all at 3.81 Å and none at 5.21 Å, −193; all at 3.79 Å, half at 3.81 Å and none at 5.21 Å, −184; parallel, 0. With each relaxed and with the full k-points, this state lies 270 meV per Fe below parallel spins. The list leaves out further states, from −181 up.", "Band gap (r²SCAN): 1.67 eV, direct, at the zone-boundary point k = (0, 0.5, 0.5). Here k is in the reciprocal axes of the conventional cell."]}, "run_times": {"this_calculation": ["r²SCAN single point, 5 runs (20 atoms): from 11 s (72 k-points, light settings) to 25 s (72 k-points, spin-polarised, light settings) on 4 vCPUs, summing to 87 s.", "r²SCAN single point, 19 runs (spin-polarised): from 7 s (20 atoms, 72 k-points, light settings) to 52 s (40 atoms, 36 k-points, light settings) on 16 vCPUs, summing to 6.4 min.", "r²SCAN relaxation, 2 runs (20 atoms, spin-polarised): 10 s (54 k-points, 5 steps) and 11 s (90 k-points, 6 steps) on 16 vCPUs (AMD EPYC).", "r²SCAN single point with band energies, 2 runs (20 atoms, 200 k-points, spin-polarised): 14 s (bands at 10 k-points) and 64 s (bands at 101 k-points) on 16 vCPUs.", "Together these used 2.2 vCPU-hours."]}}